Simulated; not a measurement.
{"formula": "KNaNbOF5", "space_group": "Pna2_1", "property": "band gap under pressure", "method": {"name": "r²SCAN, from cells of slightly less and more volume with the shape and atoms relaxed, at 0 K", "program": "dft", "known_error": "In our tests of r²SCAN on nine mostly stiff crystals without moments, the gap's dE/d ln V was on average 1.0 eV from the measured one and its dE/dP 7 meV per GPa, though a soft crystal's error per GPa can be many times that."}, "notes": ["The remaining notes are on the crystal's structure and ground state.", "In a wide-gap oxide of Ti, V, Nb, Ta, Mo or W, the gap in r²SCAN is typically 0 to 15% below the measured edge of absorption, by our tests."], "caution": "Some of these results are doubtful; see the notes after them.", "values": {"gap_slope_with_pressure_meV_per_GPa": null, "gap_slope_with_log_volume_eV": null, "least_direct_gap_slope_with_log_volume_eV": 0.07, "hydrostatic_bulk_modulus_GPa": 29.7}, "structure": {"cell": {"a": 11.837, "b": 5.884, "c": 8.143}, "sites": [["K", "4a", 0.0402, 0.0331, 0], ["Na", "4a", 0.1374, 0.5508, 0.246], ["Nb", "4a", 0.1519, 0.5412, 0.7394], ["O", "4a", 0.2209, 0.902, 0.199], ["F", "4a", 0.003, 0.2842, 0.2762], ["F", "4a", 0.0467, 0.285, 0.705], ["F", "4a", 0.126, 0.647, 0.5152], ["F", "4a", 0.1396, 0.4641, 0.9727], ["F", "4a", 0.2116, 0.837, 0.8019]], "relaxed_in": "r²SCAN", "starting_structure": "a measured one from the Crystallography Open Database"}, "ground_state": {"method": "r²SCAN", "program": "dft", "energy_above_hull_meV_per_atom": 4, "band_gap_eV": 5.21, "magnetic_order": "none"}, "notes_on_the_results": {"notes": ["With 2% less and more volume (steps of 0.02 in ln V), and the shape and atoms relaxed, the pressure changes by +0.62 and −0.57 GPa, which is a bulk modulus of 29.7 GPa. Each 1% of volume changes a by 0.45%, b by 0.24% and c by 0.32%.", "The r²SCAN gap changes by −4 meV when squeezed and by −4 meV when stretched. Those make no single slope, as the top of the valence bands moves to another k-point when stretched. The squeezed side alone gives a dE/d ln V of 0.22 eV and the stretched side −0.19, and neither counts as a result.", "The least direct gap changes by −5 meV when squeezed and by −2 meV when stretched, so its dE/d ln V is 0.07 eV and its dE/dP is −2.3 meV per GPa. The two sides differ, so that slope is rough.", "A slope of under 1 eV in the volume is within the method's error, so even its sign is unsure."]}, "run_times": {"this_property": ["r²SCAN relaxation in a fixed cell, 8 runs (36 atoms, 80 k-points): from 31 s (2 steps) to 79 s (6 steps) on 16 vCPUs, summing to 7.8 min.", "r²SCAN single point with band energies, 3 runs (36 atoms, 16 k-points): from 14 s (bands at 34 k-points) to 24 s (bands at 35 k-points) on 16 vCPUs (AMD EPYC), summing to 60 s.", "Together these used 2.3 vCPU-hours."]}}